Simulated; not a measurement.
{"formula": "K2Li(SCN)3", "space_group": "Pna2_1", "property": "band gap under pressure", "method": {"name": "r²SCAN, from cells of slightly less and more volume with the shape and atoms relaxed, at 0 K", "program": "dft", "known_error": "In our tests of r²SCAN on nine mostly stiff crystals without moments, the gap's dE/d ln V was on average 1.0 eV from the measured one and its dE/dP 7 meV per GPa, though a soft crystal's error per GPa can be many times that."}, "notes": ["The remaining notes are on the crystal's structure and ground state.", "The gap in r²SCAN is typically 20 to 30% too narrow, by our tests."], "values": {"gap_slope_with_pressure_meV_per_GPa": -75.4, "gap_slope_with_log_volume_eV": 1.29, "least_direct_gap_slope_with_log_volume_eV": 1.18, "hydrostatic_bulk_modulus_GPa": 17.1}, "structure": {"cell": {"a": 12.091, "b": 9.506, "c": 8.515}, "sites": [["K", "4a", 0.1713, 0.118, 0], ["K", "4a", 0.1764, 0.1341, 0.4999], ["Li", "4a", 0.0853, 0.4655, 0.6466], ["C", "4a", 0.042, 0.7695, 0.2571], ["C", "4a", 0.1142, 0.7498, 0.7473], ["C", "4a", 0.1325, 0.4347, 0.2934], ["N", "4a", 0.0486, 0.2755, 0.7457], ["N", "4a", 0.1437, 0.4319, 0.4306], ["N", "4a", 0.161, 0.6413, 0.7407], ["S", "4a", 0.0478, 0.8988, 0.7554], ["S", "4a", 0.1155, 0.4388, 0.1038], ["S", "4a", 0.1667, 0.8319, 0.272]], "relaxed_in": "r²SCAN", "starting_structure": "a calculated one from the Materials Project"}, "ground_state": {"method": "r²SCAN", "program": "dft", "energy_above_hull_meV_per_atom": 59, "band_gap_eV": 4.89, "magnetic_order": "none"}, "notes_on_the_results": {"notes": ["With 2% less and more volume (steps of 0.02 in ln V), and the shape and atoms relaxed, the pressure changes by +0.36 and −0.32 GPa, which is a bulk modulus of 17.1 GPa. Each 1% of volume changes a by 0.27%, b by 0.27% and c by 0.45%.", "The r²SCAN gap changes by −27 meV when squeezed and by +25 meV when stretched, so dE/d ln V is 1.29 eV and dE/dP is −75.4 meV per GPa.", "The least direct gap changes by −25 meV when squeezed and by +22 meV when stretched, so its dE/d ln V is 1.18 eV and its dE/dP is −69.4 meV per GPa."]}, "run_times": {"this_property": ["r²SCAN relaxation in a fixed cell, 6 runs (48 atoms, 54 k-points): from 44 s (2 steps) to 1.8 min (5 steps) on 16 vCPUs, summing to 7.0 min.", "r²SCAN single point with band energies, 3 runs (48 atoms, 12 k-points, bands at 23 k-points): 35 to 38 s each on 16 vCPUs, summing to 1.8 min.", "Together these used 2.4 vCPU-hours."]}}